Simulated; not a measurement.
{"formula": "Cs3BaPb2F9", "space_group": "P-3m1", "property": "Bader charges", "method": {"name": "r²SCAN, with Bader's analysis of the density", "program": "our DFT code", "known_error": "In our tests on over 100 crystals, our DFT code's and VASP's mean charges of an element differed by 0.01 e in the median, and by about 0.3 e at most, in perchlorates, where our DFT code's match a calculation with all the electrons."}, "notes": ["A Bader charge is not an oxidation state: in a salt it's usually smaller, and in an alloy it also counts how the atoms share the space.", "Our own script averages the atoms' charges, and gives any maximum of the density on a bond between two like atoms of a non-metal or metalloid to those atoms.", "The values leave out spin–orbit coupling.", "The remaining notes are on the crystal's structure and ground state.", "Without spin–orbit coupling, the gap in r²SCAN of a halide of Tl or Pb is typically about 10% too narrow.", "With spin–orbit coupling a gap in r²SCAN is usually too narrow, so it needn't be nearer the real one than the gap without."], "values": {"mean_charges_e": {"Cs": 0.92, "Ba": 1.69, "Pb": 1.57, "F": -0.84}, "mean_basin_volumes_Å3": {"Cs": 39.0, "Ba": 24.9, "Pb": 21.1, "F": 18.8}}, "structure": {"cell": {"a": 6.879, "c": 8.705}, "sites": [["Cs", "1a", 0, 0, 0], ["Cs", "2d", "1/3", "2/3", 0.2908], ["Ba", "1b", 0, 0, 0.5], ["Pb", "2d", "1/3", "2/3", 0.8333], ["F", "3e", 0.5, 0, 0], ["F", "6i", 0.1659, 0.8341, 0.6828]], "relaxed_in": "r²SCAN", "starting_structure": "a calculated one from the Alexandria database"}, "ground_state": {"method": "r²SCAN", "program": "our DFT code", "energy_above_hull_meV_per_atom": 40, "magnetic_order": "none"}, "run_times": {"this_property": ["Our DFT code, r²SCAN single point with Bader charges (15 atoms, 144 k-points): 19 s on 4 vCPUs (Intel Xeon)."]}}